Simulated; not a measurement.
{"material": "amorphous SiO₂/largely crystalline HfO₂ with an oxide layer of 75% Sr and 25% Eu", "family": "dipole layers between amorphous silica and largely crystalline hafnia", "design": {"dopant": "Eu", "codopant": "Sr", "share": 75}, "added_cations_1e14_per_cm2": {"Eu": 1.81, "Sr": 5.44}, "method": "Learned potentials made this structure. NEP89 quenched the two films, and PET-MAD relaxed them, and then, with every mass set to 25 u, melted the middle of the stack at 5000 K, held it at 3200 K for 4.5 ps, cooled it to 1400 K in 9 ps and then to 100 K, and relaxed it. r²SCAN in VASP at 420 eV (PAW, Γ point, dipole correction) then relaxed it for up to 12 steps, towards 0.12 eV/Å. Atoms tagged 0 stayed where the potentials put them, and those tagged 2 moved as one body. A threshold shift is the vacuum step of a blank, which is the same stack with a layer of HfO₂, less this stack's. The learned potential is poor for open 4f shells, so it melted Y in place of Eu, and only the DFT relaxation tells the two apart. There Eu is trivalent, with its 4f electrons held in the core, so their levels are left out of the gap. Our DFT code has no PAW file of Eu, Gd or Yb with 4f in the core, so VASP calculated these cells. The undoped ones are our DFT code's.", "check_against_measurements": "This method missed its check: for six elements, differences between mean shifts were 0.32 V off, where 0.25 was allowed and predicting no change gives 0.44. That supports a large change's direction, and not its size. The other quantities are unchecked. No measured shift was compared for Eu. Measured with Sr alone, in other stacks: the most negative of five caps of unknown dose (Kirsch et al., Applied Physics Letters, 2008), whose shifts were 0.25 to 0.6 V in size (Sivasubramani et al., VLSI Symposium 2007).", "limits": "There is no silicon channel, gate metal or fixed charge, and the layer was put at the interface by hand. The potentials have no explicit long-range electrostatics. PET-MAD's energies favour large dipoles more than r²SCAN's do, so it probably exaggerates differences between layers. The slab's free faces can set its gap. The melt's height is fixed by an assumed volume for each oxide, which the added thickness mostly repeats.", "note": "This is one small glass. Its step scatters from glass to glass by 0.6 to 1.2 V, depending on the layer, so only the mean of many is a prediction. A state's shares are of its weight inside VASP's PAW spheres, and another division would give other shares.", "zero_of_the_shifts": "The blank only adds HfO₂ to HfO₂, which should shift nothing, yet its vacuum step lies 0.26 ± 0.05 V from that of the stack with no layer, for an unknown cause. So the zero of these shifts is unsure by about that much, and those from the blank were mostly more negative than the measured ones.", "threshold_shift_of_all_cells_V": {"mean": -1.008, "standard_error": 0.083, "cells": 128, "mean_from_the_stack_with_no_layer": -0.743}, "r2SCAN": {"vacuum_step_hafnia_less_silica_eV": -0.018, "slab_gap_eV": 3.948, "highest_filled_state_shares": {"O": 0.91, "Si": 0.0, "Hf": 0.01, "Sr": 0.01, "Eu": 0.06}, "lowest_empty_state_shares": {"O": 0.48, "Si": 0.19, "Hf": 0.11, "Sr": 0.17, "Eu": 0.05}, "threshold_shift_V": -1.212, "largest_force_left_eV_per_angstrom": 1.117, "dopants": {"Eu": {"effective_coordination_number": 5.18, "oxygen_bond_angstrom": 2.31, "share_of_its_oxygens_on_Si": 0.5, "share_of_its_oxygens_on_Hf": 0.5}, "Sr": {"effective_coordination_number": 4.6, "oxygen_bond_angstrom": 2.505, "share_of_its_oxygens_on_Si": 0.6, "share_of_its_oxygens_on_Hf": 0.4}}, "Si_O_Si_bridges": 43, "oxygens_on_one_Si": 10, "O_O_bonds": 0}, "structure_from_the_learned_potentials": {"cell_angstrom": [10.5, 10.5, 29.0], "elements": "O Si O O Si Si O O O O O Si O Si O Si O O Si O O O O Si Si O Si O Si O Si O O O Si Si O O Si O O O Si O Si O Si Si Si O O O Si Si O O O Si O O O O O O O Si O O O O O O O O O Hf Hf O O O O O O O O Hf O O O O O O O Hf O O O O O O Hf Hf O O O O Hf O Hf Hf O O O Hf Hf O O O O Hf O O O Hf O Hf O O O Hf Hf Hf O Hf O Hf O Hf Hf Hf Hf O O Hf Sr Eu O O Sr Eu O Sr O O O O O Sr Sr Sr O", "tags": "10000011001001100010110110111100101010111001000100110000111000100000101021221112222212211222121221111221111112211112122111212222222222111122111111111111111111111", "positions_angstrom": [[8.615, 9.17, 9.51], [5.124, 1.172, 6.156], [5.323, 3.706, 8.494], [8.865, 1.651, 5.859], [7.66, 2.62, 6.378], [10.136, 1.412, 6.829], [7.425, 1.585, 12.584], [3.67, 0.387, 10.546], [8.237, 4.099, 6.125], [4.528, 6.225, 8.5], [8.558, 9.485, 14.096], [8.641, 9.618, 7.986], [7.549, 8.554, 5.134], [3.437, 0.17, 12.211], [3.752, 6.216, 11.824], [0.167, 6.698, 8.52], [8.772, 8.165, 7.284], [3.753, 8.69, 8.961], [2.917, 10.037, 9.37], [9.89, 0.076, 7.707], [8.656, 1.664, 10.095], [4.09, 1.101, 13.323], [0.75, 8.021, 7.724], [9.236, 8.969, 12.733], [0.724, 0.254, 11.103], [2.434, 0.303, 8.02], [7.349, 8.853, 10.451], [7.959, 8.252, 11.845], [3.02, 4.834, 11.44], [3.277, 4.377, 9.883], [5.025, 7.752, 8.544], [9.002, 6.321, 5.316], [6.151, 2.135, 10.291], [10.246, 2.674, 7.858], [8.794, 4.969, 13.726], [6.013, 2.256, 8.691], [10.436, 8.063, 13.262], [3.163, 4.462, 7.097], [9.934, 2.498, 9.523], [3.314, 3.695, 12.506], [6.738, 10.288, 10.778], [3.552, 1.296, 5.776], [1.809, 5.321, 6.794], [9.866, 10.139, 11.728], [9.44, 5.14, 6.344], [1.423, 5.681, 8.347], [2.34, 0.419, 6.41], [10.326, 5.273, 11.021], [8.935, 7.883, 5.675], [7.305, 10.165, 7.261], [3.567, 9.106, 12.547], [0.623, 1.618, 10.236], [4.047, 4.688, 8.489], [1.264, 8.144, 6.175], [5.156, 1.198, 7.794], [0.493, 4.634, 6.074], [6.205, 7.936, 9.721], [7.365, 1.285, 11.051], [1.498, 9.615, 10.166], [9.471, 5.82, 7.821], [0.996, 1.225, 6.004], [10.416, 8.448, 5.271], [9.119, 6.054, 14.9], [2.024, 6.709, 5.928], [6.22, 2.295, 5.666], [6.49, 9.203, 6.213], [7.465, 2.416, 7.982], [5.609, 8.139, 7.069], [10.368, 6.705, 10.121], [2.268, 9.375, 5.887], [9.951, 4.006, 10.092], [5.518, 10.246, 5.478], [4.388, 5.074, 23.816], [2.965, 5.082, 20.064], [6.872, 10.323, 22.048], [8.347, 3.323, 23.435], [9.365, 6.829, 19.693], [5.749, 10.309, 18.169], [7.96, 3.497, 18.133], [1.623, 3.32, 22.049], [4.39, 8.572, 23.812], [6.87, 3.324, 22.052], [9.595, 3.332, 21.848], [4.391, 1.573, 23.813], [0.159, 6.762, 18.158], [5.758, 5.074, 22.343], [4.348, 10.325, 21.856], [3.002, 1.512, 19.716], [5.231, 8.934, 14.958], [1.623, 6.82, 22.052], [1.948, 1.568, 23.863], [9.642, 1.575, 23.801], [0.279, 8.534, 20.134], [0.509, 5.07, 22.334], [0.274, 10.394, 18.198], [7.202, 8.574, 23.864], [1.947, 5.068, 23.864], [0.216, 1.63, 20.209], [2.675, 3.45, 18.126], [7.881, 8.939, 16.722], [1.624, 1.571, 18.059], [0.512, 8.569, 22.332], [4.344, 6.825, 21.857], [5.482, 5.088, 20.249], [5.498, 1.602, 20.147], [1.512, 1.651, 16.081], [6.632, 1.765, 18.276], [7.108, 1.547, 16.357], [6.777, 8.404, 18.332], [0.513, 1.569, 22.331], [7.203, 1.572, 23.862], [2.879, 10.262, 17.884], [8.278, 1.369, 19.409], [9.59, 10.346, 19.775], [4.039, 3.293, 19.724], [1.948, 8.571, 23.863], [5.524, 8.551, 20.155], [6.872, 6.823, 22.053], [1.625, 10.321, 22.046], [1.553, 5.087, 18.617], [5.477, 6.767, 18.224], [2.677, 6.748, 18.172], [9.641, 5.075, 23.808], [9.382, 3.286, 19.699], [9.643, 8.572, 23.804], [8.348, 6.821, 23.436], [4.343, 3.328, 21.858], [9.595, 6.824, 21.847], [7.201, 5.073, 23.866], [3.093, 3.319, 23.442], [8.349, 10.322, 23.433], [5.76, 1.572, 22.341], [9.598, 10.324, 21.847], [3.095, 10.319, 23.439], [8.281, 8.731, 19.64], [6.762, 5.087, 18.705], [3.008, 8.628, 19.825], [4.083, 6.87, 19.723], [3.095, 6.819, 23.442], [5.761, 8.574, 22.341], [4.19, 10.307, 19.614], [8.241, 5.05, 20.105], [0.247, 5.052, 20.179], [1.521, 8.537, 18.271], [1.562, 2.689, 13.82], [9.677, 7.941, 15.616], [5.431, 3.432, 18.232], [0.161, 3.347, 18.136], [1.81, 7.677, 11.846], [6.856, 10.178, 15.265], [1.749, 0.55, 12.347], [5.642, 3.089, 12.989], [1.19, 8.531, 16.279], [7.963, 6.656, 18.19], [7.185, 4.807, 13.595], [1.359, 5.15, 11.564], [9.317, 5.506, 12.212], [9.262, 2.754, 16.155], [3.034, 9.928, 15.408], [5.477, 7.453, 13.104], [9.746, 3.658, 14.037]]}, "structure_after_r2SCAN": {"cell_angstrom": [10.5, 10.5, 29.0], "elements": "O Si O O Si Si O O O O O Si O Si O Si O O Si O O O O Si Si O Si O Si O Si O O O Si Si O O Si O O O Si O Si O Si Si Si O O O Si Si O O O Si O O O O O O O Si O O O O O O O O O Hf Hf O O O O O O O O Hf O O O O O O O Hf O O O O O O Hf Hf O O O O Hf O Hf Hf O O O Hf Hf O O O O Hf O O O Hf O Hf O O O Hf Hf Hf O Hf O Hf O Hf Hf Hf Hf O O Hf Sr Eu O O Sr Eu O Sr O O O O O Sr Sr Sr O", "tags": "10000011001001100010110110111100101010111001000100110000111000100000101021221112222212211222121221111221111112211112122111212222222222111122111111111111111111111", "positions_angstrom": [[8.578, 9.197, 9.504], [5.124, 1.172, 6.156], [5.323, 3.706, 8.494], [8.865, 1.651, 5.859], [7.66, 2.62, 6.378], [10.136, 1.412, 6.829], [7.348, 1.636, 12.621], [3.765, 0.384, 10.468], [8.237, 4.099, 6.125], [4.528, 6.225, 8.5], [8.546, 9.712, 13.836], [8.641, 9.618, 7.986], [7.549, 8.554, 5.134], [3.572, 0.082, 12.104], [3.743, 6.064, 11.92], [0.167, 6.698, 8.52], [8.772, 8.165, 7.284], [3.753, 8.69, 8.961], [2.949, 10.038, 9.345], [9.89, 0.076, 7.707], [8.659, 1.734, 10.151], [4.415, 0.831, 13.22], [0.75, 8.021, 7.724], [9.256, 9.023, 12.58], [0.824, 0.271, 11.08], [2.434, 0.303, 8.02], [7.311, 8.883, 10.445], [7.944, 8.249, 11.792], [3.001, 4.715, 11.454], [3.246, 4.37, 9.864], [5.025, 7.752, 8.544], [9.002, 6.321, 5.316], [6.129, 2.143, 10.28], [10.246, 2.674, 7.858], [8.501, 5.154, 13.568], [6.013, 2.256, 8.691], [10.404, 8.076, 13.083], [3.163, 4.462, 7.097], [9.954, 2.509, 9.53], [3.236, 3.498, 12.453], [6.756, 10.333, 10.825], [3.552, 1.296, 5.776], [1.809, 5.321, 6.794], [9.924, 10.206, 11.622], [9.44, 5.14, 6.344], [1.423, 5.681, 8.347], [2.34, 0.419, 6.41], [10.294, 5.291, 11.002], [8.935, 7.883, 5.675], [7.305, 10.165, 7.261], [3.681, 9.02, 12.426], [0.668, 1.657, 10.248], [4.047, 4.688, 8.489], [1.264, 8.144, 6.175], [5.156, 1.198, 7.794], [0.493, 4.634, 6.074], [6.182, 7.976, 9.702], [7.334, 1.364, 11.074], [1.554, 9.616, 10.144], [9.471, 5.82, 7.821], [0.996, 1.225, 6.004], [10.416, 8.448, 5.271], [8.678, 6.402, 14.587], [2.024, 6.709, 5.928], [6.22, 2.295, 5.666], [6.49, 9.203, 6.213], [7.465, 2.416, 7.982], [5.609, 8.139, 7.069], [10.4, 6.72, 10.114], [2.268, 9.375, 5.887], [9.997, 4.024, 10.049], [5.518, 10.246, 5.478], [3.99, 5.39, 23.024], [2.569, 5.386, 19.343], [6.474, 10.639, 21.256], [7.949, 3.639, 22.643], [8.895, 7.173, 18.944], [5.25, 10.67, 17.423], [7.54, 3.779, 17.343], [1.224, 3.636, 21.258], [3.992, 8.888, 23.021], [6.471, 3.64, 21.261], [9.196, 3.648, 21.056], [3.992, 1.889, 23.021], [-0.238, 7.109, 17.473], [5.359, 5.39, 21.551], [3.949, 10.641, 21.064], [2.65, 1.875, 19.08], [5.347, 8.676, 15.197], [1.224, 7.136, 21.26], [1.55, 1.884, 23.071], [9.244, 1.891, 23.01], [-0.159, 8.855, 19.41], [0.111, 5.386, 21.543], [-0.167, 10.656, 17.486], [6.804, 8.89, 23.072], [1.549, 5.384, 23.073], [-0.194, 1.917, 19.407], [2.26, 3.756, 17.435], [7.759, 9.776, 16.373], [1.198, 1.874, 17.568], [0.114, 8.885, 21.54], [3.946, 7.141, 21.065], [5.112, 5.388, 19.443], [5.142, 1.958, 19.366], [1.084, 1.858, 15.594], [6.164, 2.107, 17.496], [6.4, 1.951, 15.489], [6.311, 8.776, 17.46], [0.114, 1.885, 21.54], [6.805, 1.888, 23.071], [2.44, 10.588, 17.369], [7.887, 1.669, 18.521], [9.074, 10.593, 18.995], [3.671, 3.645, 18.965], [1.55, 8.887, 23.071], [5.151, 8.866, 19.336], [6.473, 7.139, 21.261], [1.227, 10.637, 21.254], [1.156, 5.391, 17.916], [5.07, 7.045, 17.442], [2.282, 7.045, 17.493], [9.243, 5.391, 23.017], [8.96, 3.608, 18.912], [9.244, 8.888, 23.012], [7.95, 7.137, 22.644], [3.944, 3.644, 21.066], [9.197, 7.14, 21.055], [6.802, 5.389, 23.074], [2.695, 3.635, 22.65], [7.95, 10.638, 22.641], [5.361, 1.888, 21.549], [9.2, 10.64, 21.055], [2.696, 10.635, 22.647], [7.804, 8.98, 18.943], [6.379, 5.423, 17.86], [2.651, 8.9, 19.182], [3.725, 7.154, 18.964], [2.696, 7.135, 22.65], [5.362, 8.89, 21.549], [3.815, 10.626, 18.932], [7.826, 5.402, 19.251], [-0.178, 5.354, 19.418], [1.177, 8.868, 17.719], [1.143, 2.864, 13.521], [9.401, 8.206, 15.486], [5.008, 3.78, 17.411], [-0.246, 3.641, 17.421], [1.857, 7.624, 11.856], [6.566, 10.454, 14.505], [1.907, 0.516, 12.301], [5.514, 3.086, 13.48], [1.042, 8.8, 15.742], [7.565, 7.055, 17.305], [6.887, 5.034, 13.324], [1.313, 5.098, 11.607], [9.159, 5.545, 12.054], [9.007, 2.241, 15.674], [3.054, 9.91, 15.144], [5.585, 7.074, 13.306], [9.415, 3.869, 13.982]]}, "run_times": ["melt and quench of 2 cells with the learned potential PET-MAD, 64 runs (161 atoms): 1,931 to 5,747 s each on 4 vCPUs (AMD EPYC, Intel Xeon).", "r²SCAN relaxation in VASP, 128 runs (161 atoms): 1,063 to 5,224 s each on 16 vCPUs (AMD EPYC, Intel Xeon).", "HSE06 single point in VASP, 4 runs (161 atoms): 1,303 to 2,457 s each on 16 vCPUs (AMD EPYC, Intel Xeon)."]}